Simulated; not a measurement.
{"formula": "NpHfN2Te", "space_group": "P2_1/m", "property": "orbital make-up of the electronic states", "method": {"name": "r²SCAN, with Löwdin's projections of the states", "program": "our DFT code", "known_error": "In our tests on 61 crystals, our DFT code and VASP agreed within 0.05 eV on a centre and 1 point on a share nine times in ten, but another choice of orbitals often changes a share by 10 to 60% of itself, and typically moves a centre by 0.1 eV, or by 0.3 for an early metal's d and 0.7 for a metal's p."}, "notes": ["Our DFT code projects the states on free atoms' orbitals, made orthogonal by Löwdin's method, and our own script averages over energy, so counts and shares are approximate.", "A shell's centre is the mean energy of the middle 80% of its filled states, over all its element's atoms, and its marks are the means around their 10% and 90% points. Its count includes its share of the bonds, so a formally empty shell has one too.", "What a shell has below the lowest energy that is counted, as in the 2s bands of N, O and F, is left out, so its count can be short.", "Energies are from the valence-band top, and states are counted down to −12 eV, or −17 for Te 5s. A shell may have gaps between its marks, so its centre is a mean and needn't be a level. Weight in a distant band can pull a mark far out, and the centre too.", "In reality the 5f states of Np are much changed by spin–orbit coupling and by correlation, which are left out, so their figures are only a rough guide.", "The shares of the highest filled and the lowest empty state are means over any states that are degenerate with them. Those within 0.3 eV can differ, since a flatter band nearby can outweigh that state.", "The rest of the states lies in shells that aren't named, such as most elements' outer s, or in no orbital, as between the atoms. Most metals' empty p shells aren't projected on, so their neighbours' counts and shares take in part of that weight.", "The d shell of Np is wide enough to take in part of the neighbours' states, so its weight in the filled states can be too high.", "These states are calculated without spin–orbit coupling, which would split Hf 5d and Te 5p.", "The remaining notes are on the crystal's structure and ground state.", "A partly filled 5f shell has several states in r²SCAN, and a calculation can end in one that is up to 0.1 eV per atom above the lowest, with another gap and another ranking of the magnetic orders.", "The ground state's moments on neptunium are the spins alone, without the orbital moments that spin–orbit coupling brings. The real moments on neptunium, and their order, may be quite different, or they may vanish.", "r²SCAN puts the filled 5f levels of neptunium too high and the empty ones too low, so the real gap may be much wider than r²SCAN's.", "r²SCAN can choose the wrong magnetic order, or give one to a crystal that really has none."], "caution": "The crystal's structure or ground state is in some doubt; see the notes after the results.", "structure": {"cell": {"a": 6.811, "b": 4.025, "c": 7.537, "beta": 109.03}, "sites": [["Np", "2e", 0.1746, 0.25, 0.4296], ["Hf", "2e", 0.1354, 0.25, 0.9149], ["N", "2e", 0.9762, 0.25, 0.62], ["N", "2e", 0.9854, 0.25, 0.1158], ["Te", "2e", 0.5364, 0.25, 0.2339]], "relaxed_in": "r²SCAN", "starting_structure": "a calculated one from the Alexandria database"}, "values": {"filled_shells": {"Np 6d": {"electrons_per_atom": 1.8, "centre_eV": -3.87, "lower_mark_eV": -7.1, "upper_mark_eV": -1.7}, "Np 5f": {"electrons_per_atom": 3.9, "centre_eV": -1.26, "lower_mark_eV": -3.4, "upper_mark_eV": -0.4}, "Hf 5d": {"electrons_per_atom": 2.1, "centre_eV": -3.85, "lower_mark_eV": -5.8, "upper_mark_eV": -1.9}, "N 2p": {"electrons_per_atom": 3.9, "centre_eV": -3.63, "lower_mark_eV": -5.2, "upper_mark_eV": -1.7}, "Te 5s": {"electrons_per_atom": 1.7, "centre_eV": -10.94, "lower_mark_eV": -11.4, "upper_mark_eV": -9.6}, "Te 5p": {"electrons_per_atom": 4.5, "centre_eV": -2.45, "lower_mark_eV": -4.3, "upper_mark_eV": -1.0}}, "shares_within_0.3_eV_of_the_valence_band_top_percent": {"Np 5f": 45, "Te 5p": 37, "N 2p": 10, "Np 6d": 4, "Hf 5d": 2, "the rest": 2}, "shares_within_0.3_eV_of_the_conduction_band_bottom_percent": {"Np 5f": 83, "Np 6d": 5, "Hf 5d": 4, "N 2p": 4, "Te 5p": 2, "the rest": 2}, "shares_of_the_highest_filled_state_percent": {"Te 5p": 57, "Np 5f": 29, "N 2p": 5, "Np 6d": 5, "Hf 5d": 3, "the rest": 1}, "shares_of_the_lowest_empty_state_percent": {"Np 5f": 79, "Np 6d": 8, "Hf 5d": 6, "N 2p": 3, "Te 5p": 2, "the rest": 3}}, "ground_state": {"method": "r²SCAN", "program": "our DFT code", "energy_above_hull_meV_per_atom": 30, "magnetic_order": "antiferromagnetic"}, "notes_on_the_results": {"notes": ["The remaining notes are on the crystal's structure and ground state.", "In its magnetic order, a distortion strains the crystal by up to 0.4%, which is averaged out in the structure that is given.", "The ground state's band edges weren't searched for again with spin–orbit coupling, so its gap with that may be too wide."]}, "run_times": {"this_property": ["Our DFT code, r²SCAN single point with density of states (20 atoms, 100 k-points, 8×8×8 k-mesh for the density of states, spin-polarised): 12 min on 16 vCPUs (Intel Xeon)."]}}